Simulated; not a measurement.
{"formula": "Ac2Zn6Si3", "space_group": "P-62m", "property": "electric field gradients and quadrupole couplings", "method": {"name": "r²SCAN", "program": "dft", "known_error": "In our tests on 74 crystals, 83 quadrupole couplings of various elements lay typically 10% from the measured ones, and within 25% four times in five, though small ones can be far off."}, "notes": ["The gradients are for atoms at rest. Vzz is the tensor's principal value of largest size. A coupling is the size of eQVzz/h, for the isotope's tabulated quadrupole moment Q (Stone, IAEA, INDC(NDS)-0833, 2021). A site's number counts its element's sites in the structure's order.", "We haven't compared a gradient at Ac with measurement, so the known error doesn't cover it.", "The values leave out spin–orbit coupling."], "caution": "Some of these results are doubtful; see the notes after them.", "values": {"sites": {"Ac": {"Vzz_1e21_V_per_m2": -5.14, "asymmetry": 0.0}, "Zn1": {"Vzz_1e21_V_per_m2": -3.61, "asymmetry": 0.15, "Vzz_axis": "at right angles to c", "isotope": "67Zn", "quadrupole_coupling_size_MHz": 10.6, "highest_NQR_line_MHz": 3.18}, "Zn2": {"Vzz_1e21_V_per_m2": -3.85, "asymmetry": 0.31, "Vzz_axis": "at right angles to c", "isotope": "67Zn", "quadrupole_coupling_size_MHz": 11.3, "highest_NQR_line_MHz": 3.34}, "Si": {"Vzz_1e21_V_per_m2": 1.82, "asymmetry": 0.04}}}, "structure": {"cell": {"a": 7.706, "c": 4.208}, "sites": [["Ac", "2c", "1/3", "2/3", 0], ["Zn", "3f", 0.1867, 0, 0], ["Zn", "3g", 0.7033, 0, 0.5], ["Si", "3g", 0.3636, 0, 0.5]], "relaxed_in": "r²SCAN", "starting_structure": "a calculated one from the Open Quantum Materials Database"}, "ground_state": {"method": "r²SCAN", "program": "dft", "energy_above_hull_meV_per_atom": 12, "magnetic_order": "none"}, "notes_on_the_results": {"notes": ["At Ac and Si, a coarser mesh of k-points may change the gradient by up to a quarter, or by 0.04 × 10²¹ V/m² where it is small."]}, "run_times": {"this_property": ["r²SCAN single point with electric field gradients (11 atoms, 1,215 k-points): 22 s on 16 vCPUs (Intel Xeon).", "r²SCAN single point with electric field gradients (11 atoms, 588 k-points): 82 s on 4 vCPUs (Intel Xeon).", "Together these used 11 vCPU-minutes."]}}